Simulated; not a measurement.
{"series": "Capture at the (0/-1) level of interstitial B, in several hosts", "what_changes": "the host", "about": "These values are gathered from the members' own records, and the series may have further members that aren't given here. A pair of members is compared in the methods that have both. The methods disagree on it if two put it in opposite orders, each by more than any stated margin, and it's otherwise too close to tell if one is within that margin. Signs are counted likewise. A percentage is null where the mean size is within the margin. Agreement between methods doesn't show that they're right.", "quantities": [{"quantity": "the level above the valence band, in eV", "methods_and_checks": ["DFT, in supercells of 120 to 224 sites, with the screened hybrid HSE06, r²SCAN with 1/ε∞ of exact exchange (DD-r²SCAN), the middle-range hybrid HISS and plain r²SCAN. Each has its own band edges and its own curves, along the line between the two charges' minima. A small v is a vacancy. HSE06's levels passed their lab check, missing 55 measured ones, mostly in Si, Ge and GaN, by 0.13 eV on average (10% of the gap), while HISS's and r²SCAN's failed it. HSE06's differences within a host missed by 0.14 eV, nearly their own mean size, its only three in oxides were about 0.4 eV too shallow, and no gate oxide or silicon nitride was checked."], "members": [{"member": "B_i in silicon", "note": "0 is never the stable charge.", "HSE06": 0.79, "DD-r²SCAN": 0.81, "HISS": 1.01, "r²SCAN": 0.59}, {"member": "B_i in 4H-SiC", "note": "0 is never the stable charge.", "HSE06": 2.26, "DD-r²SCAN": 2.47, "HISS": 2.65, "r²SCAN": 1.91}, {"member": "B_i in monoclinic HfO₂", "note": "0 is never the stable charge. Its own record has further notes.", "HSE06": 4.75, "DD-r²SCAN": 5.28, "HISS": 5.48, "r²SCAN": 3.93}, {"member": "B_i in cubic BN", "HSE06": 4.47, "DD-r²SCAN": 4.91, "HISS": 4.88, "r²SCAN": 3.95}], "agreement": {"margin": 0.03, "all methods": {"on_each_member's_sign": {"agree": 4, "disagree": 0}, "on_each_pair's_order": {"agree": 5, "disagree": 0, "too_close_to_tell": 1}}, "DD-r²SCAN against HSE06": {"on_each_member's_sign": {"agree": 4, "disagree": 0}, "on_each_pair's_order": {"agree": 6, "disagree": 0}, "mean_difference": 0.3, "mean_absolute_difference_as_percent_of_the_mean_size": 9.8, "mean_absolute_difference_in_changes_between_members_as_percent_of_their_mean_size": 12.5}, "HISS against HSE06": {"on_each_member's_sign": {"agree": 4, "disagree": 0}, "on_each_pair's_order": {"agree": 6, "disagree": 0}, "mean_difference": 0.438, "mean_absolute_difference_as_percent_of_the_mean_size": 14.3, "mean_absolute_difference_in_changes_between_members_as_percent_of_their_mean_size": 11.0}, "r²SCAN against HSE06": {"on_each_member's_sign": {"agree": 4, "disagree": 0}, "on_each_pair's_order": {"agree": 5, "disagree": 0, "too_close_to_tell": 1}, "mean_difference": -0.472, "mean_absolute_difference_as_percent_of_the_mean_size": 15.4, "mean_absolute_difference_in_changes_between_members_as_percent_of_their_mean_size": 14.4}}}, {"quantity": "the mean of the two charges' relaxation energies, in eV", "methods_and_checks": ["DFT, in supercells of 120 to 224 sites, with the screened hybrid HSE06, r²SCAN with 1/ε∞ of exact exchange (DD-r²SCAN), the middle-range hybrid HISS and plain r²SCAN. Each has its own band edges and its own curves, along the line between the two charges' minima. A small v is a vacancy. These missed their lab check: 20 in HSE06, mostly in GaN, were too large by 0.17 eV on average (53% of their mean), as an offset and not a factor, though changes within a host were good to 28%."], "members": [{"member": "B_i in silicon", "note": "0 is never the stable charge.", "HSE06": 0.25, "DD-r²SCAN": 0.23, "HISS": 0.28, "r²SCAN": 0.2}, {"member": "B_i in 4H-SiC", "note": "0 is never the stable charge.", "HSE06": 0.82, "DD-r²SCAN": 0.88, "HISS": 1.0, "r²SCAN": 0.75}, {"member": "B_i in monoclinic HfO₂", "note": "0 is never the stable charge. Its own record has further notes.", "HSE06": 1.37, "DD-r²SCAN": 1.41, "HISS": 1.48, "r²SCAN": 1.24}, {"member": "B_i in cubic BN", "HSE06": 0.51, "DD-r²SCAN": 0.54, "HISS": 0.55, "r²SCAN": 0.49}], "agreement": {"margin": 0.03, "all methods": {"on_each_member's_sign": {"agree": 4, "disagree": 0}, "on_each_pair's_order": {"agree": 6, "disagree": 0}}, "DD-r²SCAN against HSE06": {"on_each_member's_sign": {"agree": 4, "disagree": 0}, "on_each_pair's_order": {"agree": 6, "disagree": 0}, "mean_difference": 0.0275, "mean_absolute_difference_as_percent_of_the_mean_size": 5.1, "mean_absolute_difference_in_changes_between_members_as_percent_of_their_mean_size": 6.8}, "HISS against HSE06": {"on_each_member's_sign": {"agree": 4, "disagree": 0}, "on_each_pair's_order": {"agree": 6, "disagree": 0}, "mean_difference": 0.09, "mean_absolute_difference_as_percent_of_the_mean_size": 12.2, "mean_absolute_difference_in_changes_between_members_as_percent_of_their_mean_size": 14.2}, "r²SCAN against HSE06": {"on_each_member's_sign": {"agree": 4, "disagree": 0}, "on_each_pair's_order": {"agree": 6, "disagree": 0}, "mean_difference": -0.0675, "mean_absolute_difference_as_percent_of_the_mean_size": 9.2, "mean_absolute_difference_in_changes_between_members_as_percent_of_their_mean_size": 9.5}}}, {"quantity": "the classical barrier to capturing an electron, in eV, where the level is in the gap and the curves give one under 2.5", "methods_and_checks": ["DFT, in supercells of 120 to 224 sites, with the screened hybrid HSE06, r²SCAN with 1/ε∞ of exact exchange (DD-r²SCAN), the middle-range hybrid HISS and plain r²SCAN. Each has its own band edges and its own curves, along the line between the two charges' minima. A small v is a vacancy. These missed their lab check: half of 16 in HSE06 were 0.12 to 2.3 eV where the measured activation energy is under 0.09, so a high one doesn't show that the real capture is slow."], "members": [{"member": "B_i in silicon", "note": "0 is never the stable charge. HSE06's rests on an extended curve.", "HSE06": 0.01, "DD-r²SCAN": 0.02, "HISS": 0.02, "r²SCAN": 0.0}, {"member": "B_i in 4H-SiC", "note": "0 is never the stable charge.", "HSE06": 0.0, "DD-r²SCAN": 0.0, "HISS": 0.0, "r²SCAN": 0.01}, {"member": "B_i in monoclinic HfO₂", "note": "0 is never the stable charge. Its own record has further notes.", "HSE06": 0.03, "DD-r²SCAN": 0.0, "HISS": 0.03}, {"member": "B_i in cubic BN"}]}, {"quantity": "the classical barrier to capturing a hole, in eV, where the level is in the gap and the curves give one under 2.5", "methods_and_checks": ["DFT, in supercells of 120 to 224 sites, with the screened hybrid HSE06, r²SCAN with 1/ε∞ of exact exchange (DD-r²SCAN), the middle-range hybrid HISS and plain r²SCAN. Each has its own band edges and its own curves, along the line between the two charges' minima. A small v is a vacancy. These missed their lab check: half of 16 in HSE06 were 0.12 to 2.3 eV where the measured activation energy is under 0.09, so a high one doesn't show that the real capture is slow."], "members": [{"member": "B_i in silicon", "note": "0 is never the stable charge. HSE06's, DD-r²SCAN's, HISS's and r²SCAN's rest on an extended curve."}, {"member": "B_i in 4H-SiC", "note": "0 is never the stable charge. HSE06's is not found, as too few points count."}, {"member": "B_i in monoclinic HfO₂", "note": "0 is never the stable charge. Its own record has further notes. HSE06's is over 2.5."}, {"member": "B_i in cubic BN", "note": "HSE06's is over 2.5."}]}]}